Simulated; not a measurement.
{"formula": "Mg3TeSe2", "space_group": "Cc", "property": "point defect", "of": {"defect": "Mg vacancy", "site": ["Mg", "4a", 0.031, 0.4057, 0.0222]}, "method": {"name": "r²SCAN+rVV10 supercell at one k-point, searched from several starting structures in PBEsol, corrected for its size, and set against HSE06's band edges", "program": "VASP 6.6.1, with our DFT code for the band edges and the permittivity, and pydefect 0.10.1 for the correction", "known_error": "This sort of defect wasn't checked systematically, but donors' levels deeper than 0.1 eV were 0.4 eV from measured ones on average, and anion vacancies' 0.6 eV; formation energies were 0.5 eV off for Schottky and Frenkel pairs, nearly all in halides, and a like calculation of neutral oxygen vacancies was 0.8 eV off."}, "notes": ["Charges from +4 to −2 were calculated, in a supercell of 48 atoms whose images lie 11.4 Å apart. There, at one mean-value k-point, away from Γ, VASP relaxed 55 defect structures with PBEsol, and then, with r²SCAN+rVV10, the best at each charge that the defect held. A relaxation stops, often at its first step in the second functional, once it is predicted to gain under 4 meV more in the first or 8 meV in the second, and that gain is counted. One that runs out of steps may have up to 50 meV left. The size correction (after Kumagai and Oba) uses a static permittivity of 6.9 to 7.0 by axis. Of three sites it is on the one that is lowest at a charge of −2, by 0.02 and 0.05 eV in PBEsol. Its other charges were started only there, and on another site its levels may differ.", "The remaining notes are on the crystal's structure and ground state.", "The gap in r²SCAN+rVV10 is typically 20 to 30% too narrow, by our tests.", "With spin–orbit coupling a gap in r²SCAN+rVV10 is usually too narrow, so it needn't be nearer the real one than the gap without."], "caution": "Some of these results are doubtful; see the notes after them.", "values": {"host_band_gap_eV": 3.24, "stable_charges": [2, 0, -1, -2], "transition_levels": [{"charges": "+2/0", "above_valence_band_eV": 0.69, "below_conduction_band_eV": 2.56}, {"charges": "0/-1", "above_valence_band_eV": 1.09, "below_conduction_band_eV": 2.16}, {"charges": "-1/-2", "above_valence_band_eV": 1.79, "below_conduction_band_eV": 1.45}], "formation_energy_with_fermi_level_at_valence_band_top_eV": {"+4": 2.14, "+3": 1.43, "+2": 1.29, "+1": 2.14, "0": 2.66, "-1": 3.74, "-2": 5.54}, "formation_energy_with_fermi_level_in_mid_gap_eV": 2.12, "growth_for_these_energies": {"favours_the_defect": "most", "chemical_potentials_from_elements_at_0_K_eV": {"Mg": -1.97}, "in_equilibrium_with": ["the phases into which the crystal would decompose, in its place", "solid MgTe from the Materials Project", "solid MgTe₂ from the Materials Project"]}, "opposite_growth": {"chemical_potentials_from_elements_at_0_K_eV": {"Mg": 0.0}, "in_equilibrium_with": ["the phases into which the crystal would decompose, in its place", "elemental Mg"], "adds_to_formation_energy_eV": 1.97}, "unpaired_electrons": {"+2": 0, "0": 0, "-1": 1, "-2": 0}, "capture_of_a_carrier": {"charge_before": -2, "captures": "hole", "zero_phonon_line_eV": 1.79, "relaxation_energy_eV": 0.36, "mean_phonon_energy_meV": 28, "huang_rhys_factor": 13.2, "classical_barrier_to_nonradiative_capture_eV": 1.4, "emission_peak_if_radiative_eV": 1.43, "emission_width_at_300_K_eV": 0.34}}, "structure": {"cell": {"a": 7.461, "b": 12.939, "c": 7.452, "beta": 109.3}, "sites": [["Mg", "4a", 0, 0.0824, 0], ["Mg", "4a", 0.0262, 0.239, 0.5018], ["Mg", "4a", 0.031, 0.4057, 0.0222], ["Te", "4a", 0.3934, 0.086, 0.1308], ["Se", "4a", 0.3928, 0.2544, 0.6339], ["Se", "4a", 0.3947, 0.4175, 0.1332]], "relaxed_in": "r²SCAN+rVV10", "starting_structure": "a calculated one from the Alexandria database"}, "ground_state": {"method": "r²SCAN+rVV10", "program": "our DFT code", "energy_above_hull_meV_per_atom": 27, "magnetic_order": "none"}, "notes_on_the_results": {"notes": ["Aligned by the mean electrostatic potential, HSE06's valence-band top lies 0.30 eV below r²SCAN+rVV10's, and its conduction-band bottom 0.01 eV above r²SCAN+rVV10's, whose gap is 2.93 eV with the supercell's settings. These values leave out spin–orbit coupling, which narrows the ground state's gap by 0.13 eV. Unless it is said below, a deep level stays put while those edges move, so its depth changes by that edge's shift.", "The level (+2/0) takes more than one electron at once (negative U), and there the charge +1 lies 0.17 eV higher.", "At a charge of −2, its 2 nearest Se (at first 2.57 Å away) move about 0.05 Å inwards, and its 2 nearest Te (at first 2.77 Å away) move about 0.2 Å inwards. At a charge of −1, with one unpaired electron and 80% of the atoms' spin on two Te, its 2 nearest Se (at first 2.57 Å away) move about 0.05 Å inwards, and its 2 nearest Te (at first 2.77 Å away) move about 0.3 Å inwards. At a charge of 0, its 2 nearest Se (at first 2.57 Å away) move about 0.05 Å inwards, and its 2 nearest Te (at first 2.77 Å away) move by 0.3 to 0.7 Å inwards, and two Te have formed a bond of 2.88 Å. At a charge of +2, one Te atom nearby moves 3.3 Å, into the empty site, and then has 2 Se at 2.81 Å and 1 Te at 2.89 Å.", "These energies put the crystal 27 meV per atom above its competing phases of other formulas, which is within the functional's error, so it is taken as level with them, which narrows the chemical potentials' range or fixes them.", "At a charge of −2 the defect can capture a hole from the valence-band top, which frees 1.79 eV. The atoms then move, by 4.3 amu^½ Å in mass-weighted distance, and give 0.36 eV to phonons, so the emission peaks at 1.43 eV. Of that relaxation, 0.14 eV is the correction for the cell's size, mostly for the ions' polarisation beyond it. The motion and its forces are only those within the cell. By the forces that set off that motion, the phonons' mean energy is 28 meV, and so the Huang–Rhys factor is 13. That makes the band 0.24 eV wide at half its height in the cold, and 0.34 eV at 300 K. The two states' parabolas cross 1.4 eV up, which is the classical barrier to capture without light. Any error in HSE06's gap passes into these energies. Stiff modes rule the phonons' mean energy, so the Huang–Rhys factor is a lower bound. The hole is taken from its band's edge, though by this method it first traps itself in this crystal, by 0.22 eV, which would lower the zero-phonon line by as much. In our tests in GaN, this method's emission peaks were 0.15 to 0.9 eV too low.", "At a charge of 0 at least one starting structure didn't settle, or rearranged the whole cell, and is left out. At a charge of 0 or above, the vacancy's holes can bond the anions around it in many ways. So further starting structures brought those anions together, or moved one towards the empty site. The most promising new structures, if any, were also relaxed in r²SCAN+rVV10, and count where it finds them clearly lower. A still lower one isn't ruled out.", "With the Fermi level less than 0.48 eV below the conduction-band bottom its energy is below zero, so it would form until it had pushed the Fermi level back.", "The size correction reaches 3.4 eV, so the energy at a charge of +4 and +3 is less sure. At a charge of +2 it has in effect become Te on Mg's site beside a vacancy of Te. No barrier to that change was calculated, so a plain vacancy may persist, with other levels. Only the nearest neighbours are listed, so longer bonds may be left out. HSE06 often makes so wide a gap too narrow, by a few tenths of an eV or, in the widest, by over 2 eV, so levels may lie further from one edge or both than is given, and one just inside the true gap may be missed. The edges' error also passes into the formation energies of charged states, and of those with a shallow or localised carrier."]}, "run_times": {"this_property": ["Our DFT code, r²SCAN single point, 2 runs (12 atoms): 14 s (3×3×3 k-mesh) and 37 s (5×5×5 k-mesh) on 4 vCPUs (AMD EPYC).", "Our DFT code, r²SCAN single point with band energies (12 atoms, 3×3×3 k-mesh, bands at 77 k-points): 17 s on 16 vCPUs (AMD EPYC).", "Our DFT code, r²SCAN single point with band energies, 2 runs (12 atoms): 19 s (3×3×3 k-mesh, bands at 10 k-points) and 27 s (4×4×4 k-mesh, bands at 4 k-points) on 4 vCPUs (AMD EPYC).", "Our DFT code, HSE06 single point with band energies (12 atoms, 3×3×3 k-mesh, bands at 2 k-points): 2.1 min on 16 vCPUs (AMD EPYC).", "Our DFT code, r²SCAN DFPT Γ-point phonons, permittivity and Born charges with their ground state (12 atoms, 3×3×3 k-mesh, further k-points of its own for the field's response): 74 s on 16 vCPUs (AMD EPYC).", "pydefect, finite-size charge corrections, 50 runs: 2 to 3 s each on 4 vCPUs (AMD EPYC), summing to 2.1 min.", "Its runs, timed or not, include those on the perfect crystal, and any on an element, but not those behind its hull of competing phases."]}}